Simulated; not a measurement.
{"formula": "SrP3", "space_group": "C2/m", "property": "vacancy", "of": {"defect": "P vacancy", "site": ["P", "8j", 0.1406, 0.2463, 0.8215], "charge": 0}, "method": {"name": "r²SCAN supercell, relaxed in a fixed cell", "program": "dft", "known_error": "In 25 pure metals the vacancy's energy was 0.3 eV from the measured one on average and up to 1.1 eV off; no alloy or metallic compound was checked, and of magnetic compounds only two oxides, whose O vacancies were 0.3 and 0.9 eV too high."}, "notes": ["It is in a supercell of 64 atoms that repeats every 11.5 Å.", "In the compound the chemical potential of P is at most its element's, and wherever it is lower, the vacancy costs less by as much.", "An element's sites are numbered in the order in which the structure lists them.", "The remaining notes are on the crystal's structure and ground state.", "The measured crystal that matches it was made under high pressure, and may be only metastable at normal pressure."], "caution": "Some of these results are doubtful; see the notes after them.", "values": {"formation_energy_with_its_atom_put_in_its_element_eV": 1.3, "the_same_with_no_atom_moved_eV": 1.72, "element_as": "black P (space group Cmce; measured enthalpies usually start from red P or else from white P, which lies higher)", "change_of_net_moment_muB": 0.0}, "structure": {"cell": {"a": 9.199, "b": 7.343, "c": 5.747, "beta": 113.31}, "sites": [["Sr", "4i", 0.1624, 0, 0.3546], ["P", "4i", 0.4874, 0, 0.1884], ["P", "8j", 0.1406, 0.2463, 0.8215]], "relaxed_in": "r²SCAN", "starting_structure": "a measured one from the Crystallography Open Database"}, "ground_state": {"method": "r²SCAN", "program": "dft", "energy_above_hull_meV_per_atom": 0, "magnetic_order": "none"}, "notes_on_the_results": {"notes": ["Of the sites that DFT relaxed, the cheapest is P2.", "Relaxing moves the nearest atoms: 2 P by between 0.21 Å inwards and 0.22 Å outwards.", "The defect shifts the Fermi level of so small a cell, so the energy can lie 0.5 eV above a lone defect's.", "A learned potential (PET-OMat) gave DFT its first guess, and found no other low minimum by pushing the atoms around this vacancy. From the undistorted crystal, DFT reached the same energy. A further site was relaxed only with that potential, which puts P1 higher, though it can misrank them.", "The remaining notes are on the crystal's structure and ground state.", "The ground state's bands, in r²SCAN, touch or overlap only slightly, and that functional can close a real gap."]}, "run_times": {"this_property": ["The learned potential PET-OMat, relaxations of a supercell with a vacancy (63 atoms, 2 defect positions): 27 s on 16 vCPUs (Intel Xeon).", "r²SCAN relaxation in a fixed cell, 3 runs (9 k-points): from 28 s (64 atoms, 5 steps) to 36 s (63 atoms, 6 steps) on 16 vCPUs (AMD EPYC), summing to 99 s.", "r²SCAN single point, 6 runs (63 atoms): from 20 s (9 k-points) to 51 s (32 k-points) on 16 vCPUs (AMD EPYC), summing to 3.5 min.", "r²SCAN single point, 2 runs (8 atoms): 6 s (72 k-points) and 11 s (256 k-points) on 4 vCPUs (AMD EPYC).", "Together these used 91 vCPU-minutes.", "Its runs, timed or not, include those on the perfect crystal, but not any shared ones behind its element's energy."]}}